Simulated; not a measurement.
{"reaction": "[Ge(C₆H₄O₂)₂(H₂O)₂] ⇌ [Ge(C₆H₄O₂)₂(OH)(H₂O)]⁻ + H⁺", "what": "Loss of a proton from Ge(IV) with 2 × catecholate, at a net charge of 0", "ligand": {"name": "catecholate", "as_a_neutral_molecule": "C₆H₆O₂", "SMILES_without_its_movable_protons,_and_with_its_donors_numbered": "[O-:1]c1ccccc1[O-:2]"}, "about": "An equilibrium in water at 25 °C and infinite dilution, of the sort that decides what wet etches, cleans and polishes dissolve and keep in solution. A complex here has one central atom, and is given in its lowest form found, with whatever number of bound waters that has. Ions and ligands are crossed to fill series, so many of these species would really precipitate, polymerise or react further, or form too slowly to be seen, and none of that is considered.", "series": ["Loss of a proton from M(IV) with 2 × catecholate, at a net charge of 0", "Loss of a proton from Ge(IV) with 2 × L, at a net charge of 0", "Loss of a proton from Ge(IV) with n × catecholate, at a net charge of 0", "Loss of a proton from Ge(IV) with 2 × catecholate, at a net charge of q"], "method": {"solvent": "There are two models of the water, both inside a continuum. The fuller one gives each solute 12 explicit outer waters, beyond any that are bound to its centre. The other has no outer waters. The continuum has no hydrogen bonds, and hydrates small or highly charged ions too weakly, so without outer waters a reaction that neutralises charge is often too favourable by many powers of ten.", "structures": "The learned potential OrbMol-v2, with a cheap continuum and corrections from DFT, searched the number of bound waters, the donors, the protons' places, the shape and the conformation. The lowest forms were then relaxed in B3LYP-D4 by PySCF, in C-PCM water with SMD's radii, with def2-SVP on H to F, def2-TZVP on heavier atoms (less the main groups' f functions), and diffuse functions on N, chalcogens and halogens. They were ranked by their free energy in ωB97M-V, the main method, less 8 kJ/mol for each bound water, which is our estimate of its gain from outer waters. The lowest was given outer waters, as were any close second and any likely form with one or two more bound waters, which may last only among outer ones. The lowest of those was then taken, by that method and the potential's vibrations, or by DFT's own where those were in doubt. It's used in every method. The model with no outer waters uses the form from which that cluster was begun, which needn't be its own lowest. Except under its clusters, a species is described below as it is with no outer waters.", "outer_waters": "The learned potential searched about 250 arrangements of the outer waters on that form, and B3LYP-D4 relaxed the whole of the likeliest cluster in which the solute keeps its protons and ligands. Its vibrations are from one-sided differences of DFT's forces, less the potential's estimate of their anharmonic error. A solute X has the chemical potential of X(H₂O)₁₂, less that of (H₂O)₁₂ at a twelfth of the liquid's concentration. One minimum so stands for the liquid's many arrangements. Bound waters may come off as it relaxes, which leaves more than 12 outer ones, and those further ones are subtracted at water's own chemical potential. The solute's conformation isn't searched again among the waters, so it may keep an inner hydrogen bond that they would really open. A free ligand, or an ion with only water's ligands, usually has the mean of two or three independent searches. Any CCSD(T) value with outer waters is ωB97M-V's, plus what CCSD(T) changes in the reaction without them, in which each proton is for this counted as H₃O⁺ less H₂O. There is none if a species has another form among the waters.", "free_energies": "All methods share the terms for nuclear motion: a rigid rotor with B3LYP-D4's unscaled harmonic vibrations, from differences of its forces, with Grimme's free-rotor entropy for modes under about 100 cm⁻¹. Small imaginary wavenumbers, which waters' nearly free turns often give, count as real. The terms include the spin's multiplicity and the symmetry number, which for a complex and its clusters is that of its donors on the nearest ideal polyhedron, halved if it's chiral and its ligand isn't. A linear complex has the whole molecule's, if that is larger. Other forms, conformers and orbital degeneracy aren't counted. Solutes are at 1 mol/L, and water is the pure liquid.", "energies": "Final energies are single points by PySCF, in the def2-TZVPD basis with density fitting, in SMD's continuum of water at 25 °C, with SMD18's radii for Br and I and at least 2 Å for each metal. Elements past Kr have def2's scalar-relativistic core potentials, and there is no other relativity, no spin–orbit coupling and no counterpoise correction. The second continuum is C-PCM, with 1.2 times the van der Waals radii (1.32 Å for H, and at least 2.4 Å for metals) and no surface tensions. The values in a vacuum are on the same structures. There most ions with two or more negative charges don't bind their last electrons, which only the basis holds in.", "water": "With outer waters, a water molecule's chemical potential is the step from (H₂O)₁₂ to (H₂O)₁₃, by the means of about 16 searches of each. Without them, it's that of one molecule in the continuum, at 55.34 mol/L.", "protons": "With outer waters, the proton's chemical potential is calculated, as the step from (H₂O)₁₂ to H⁺(H₂O)₁₂. Without them it isn't calculated: its hydration free energy is −1112.5 kJ/mol, which Tissandier and colleagues derived from measurements (as given by Kelly, Cramer and Truhlar, J. Phys. Chem. B 111, 408).", "properties": "Charges, spins and Wiberg's bond orders are of ωB97M-V's orbitals in SMD, in intrinsic atomic orbitals that are built on the free atoms' Hartree–Fock orbitals. The frontier levels are that calculation's too, where the lowest empty one is often a diffuse state, and the dipole is about the centre of mass.", "tests": "Of 464 species that were searched again with twice the starts, 13 came out over 14 kJ/mol lower with outer waters, which is 2.5 powers of ten in a constant, and 13 as much higher. The largest fall was 25 kJ/mol. Of 925 searches of outer waters on ions that had several, 1 ended over 25 kJ/mol above their middle one, or the lower of two. Such a stray is left out, but wouldn't be noticed in a complex with a ligand, which nearly always has only one. In 189 reactions with no outer waters, ωB97M-V/def2-QZVPPD was 2.9 kJ/mol from the main method on average (4.2% of their free energies' mean size). In 189 reactions with no outer waters, ωB97M-V by Psi4 was 0.9 kJ/mol from the main method on average (1.3% of their free energies' mean size).", "runs": "The runs below include those on rival forms, whose warnings needn't apply to the forms that are used."}, "results": [{"model": "with 12 outer waters", "equation": "[Ge(C₆H₄O₂)₂(H₂O)₂] ⇌ [Ge(C₆H₄O₂)₂(OH)(H₂O)]⁻ + H⁺", "known_error": "Against 183 pKa values of complexes and oxoacids that were measured, or follow from measured constants, ωB97M-V's values with 12 outer waters were 1.6 powers of ten off on average (26% of their mean size), with a mean error of −0.3. The other methods' average misses were: PBE0-D3(BJ) 2.2, r²SCAN-D4 2.6, CCSD(T) 2.1 (on 81). Between like-charged cases that differ only in the ion or the ligand, the 1548 changes were off by 55% of their measured mean size, and 90% of the 1221 of a power of ten or more had the right sign. Within one oxidation state, the 563 changes were off by 80% of their measured mean size, and 85% of the 362 of a power of ten or more had the right sign. The check of ωB97M-V, whose marks were 2 powers of ten, 50% and 85%, was missed. For the 50 with this case's charges, the mean error was −1.0, with a standard deviation of 2.2. For the 2 with this ion, the mean error was −1.4. Too few have this ligand to give an error for those.", "scatter": "Independent searches of one solute's outer waters scatter by about 6 kJ/mol, which here is a standard deviation of about 1.4 in the value.", "pKa": {"ωB97M-V": 1.3, "PBE0-D3(BJ)": 1.1, "r²SCAN-D4": 0.3}, "agreement": "The 3 methods agree in sign, and span 1.0, or 77% of ωB97M-V's value. They share the structures and the model of the water, whose errors aren't in that spread."}, {"model": "with no outer waters", "equation": "[Ge(C₆H₄O₂)₂(H₂O)₂] ⇌ [Ge(C₆H₄O₂)₂(OH)(H₂O)]⁻ + H⁺", "known_error": "Against 184 pKa values of complexes and oxoacids that were measured, or follow from measured constants, ωB97M-V's values with no outer waters were 3.7 powers of ten off on average (61% of their mean size), with a mean error of −1.6. The other methods' average misses were: PBE0-D3(BJ) 3.7, r²SCAN-D4 3.6, LC-ωPBE-D3(BJ) 3.8, CCSD(T) 4.3 (on 98). Between like-charged cases that differ only in the ion or the ligand, the 1583 changes were off by 91% of their measured mean size, and 87% of the 1256 of a power of ten or more had the right sign. Within one oxidation state, the 564 changes were off by 118% of their measured mean size, and 85% of the 363 of a power of ten or more had the right sign. The check of ωB97M-V, whose marks were 2 powers of ten, 50% and 85%, was missed. For the 51 with this case's charges, the mean error was −1.4, with a standard deviation of 3.9. For the 2 with this ion, the mean error was +3.6. Too few have this ligand to give an error for those.", "pKa": {"ωB97M-V": -2.8, "PBE0-D3(BJ)": -0.4, "r²SCAN-D4": -1.8, "LC-ωPBE-D3(BJ)": -0.1}, "agreement": "The 4 methods agree in sign, and span 2.7, or 96% of ωB97M-V's value. They share the structures and the model of the water, whose errors aren't in that spread.", "in_another_continuum": {"ωB97M-V in C-PCM": -4.0}}], "free_energy's_parts_kJ_per_mol": {"ωB97M-V energy in a vacuum": 1245.8, "ωB97M-V SMD solvation": -95.6, "the protons' cited hydration": -1112.5, "B3LYP-D4 nuclear motion, with spin and symmetry": -53.8, "total with no outer waters": -16.2, "ωB97M-V change to the model with outer waters": 23.6, "total with 12 outer waters": 7.5}, "species": [{"species": "[Ge(C₆H₄O₂)₂(H₂O)₂]", "spin": "singlet", "coordination_number": 6, "shape": "octahedral", "opposite_each_other": ["H₂O and phenolic O of C₆H₄O₂", "H₂O and phenolic O of C₆H₄O₂", "phenolic O of C₆H₄O₂ and phenolic O of C₆H₄O₂"], "bonds_to_the_centre": [{"donor": "phenolic O of C₆H₄O₂", "B3LYP-D4_lengths_Å": [1.852, 1.852, 1.863, 1.863], "ωB97M-V_bond_orders": [0.62, 0.62, 0.59, 0.59]}, {"donor": "H₂O", "B3LYP-D4_lengths_Å": [2.081, 2.086], "ωB97M-V_bond_orders": [0.34, 0.34]}], "ωB97M-V_charges_e": {"Ge": 1.69, "C₆H₄O₂, on average": -1.08, "H₂O, on average": 0.24}, "most_positive_proton": {"on": "O", "ωB97M-V_charge_e": 0.451, "B3LYP-D4_bond_length_Å": 0.974}, "ωB97M-V_levels_eV": {"highest filled": -8.054, "lowest empty": 0.581}, "ωB97M-V_dipole_D": 13.48, "ωB97M-V_SMD_solvation_energy_kJ_per_mol": -163.7, "B3LYP-D4_zero_point_energy_kJ_per_mol": 594.5, "symmetry_number": 1.0, "searched": {"relaxations by the learned potential": 264, "constitutions ranked by DFT": 24, "forms that DFT began to relax": 9}, "other_forms": [{"form": "[Ge(C₆H₄O₂)(C₆H₅O₂)(OH)(H₂O)₂]", "spin": "singlet", "shape": "octahedral", "donors": {"phenolic O of C₆H₄O₂": 2, "phenolic O of C₆H₅O₂": 1, "H₂O": 2, "OH": 1}, "the_ligands'_movable_protons_are_on": {"phenolic O": 1}, "free_energy_above_it_with_no_outer_waters_kJ_per_mol": {"ωB97M-V": 16.6, "PBE0-D3(BJ)": 19.7, "r²SCAN-D4": 18.8, "LC-ωPBE-D3(BJ)": 20.6}}, {"form": "[Ge(C₆H₄O₂)(C₆H₅O₂)(OH)(H₂O)]", "spin": "singlet", "shape": "trigonal bipyramidal", "donors": {"phenolic O of C₆H₄O₂": 2, "phenolic O of C₆H₅O₂": 1, "OH": 1, "H₂O": 1}, "the_ligands'_movable_protons_are_on": {"phenolic O": 1}, "free_energy_above_it_with_no_outer_waters_kJ_per_mol": {"ωB97M-V": 11.7, "PBE0-D3(BJ)": 10.6, "r²SCAN-D4": 18.5, "LC-ωPBE-D3(BJ)": 10.3}}], "B3LYP-D4_harmonic_wavenumbers_cm⁻¹": "27 41 88 98 114 136 147 169 202 203 211 247 251 276 287 310 326 338 344 352 375 464 465 524 560 576 576 577 578 579 582 670 671 675 694 717 748 757 759 761 762 814 821 870 874 876 878 953 955 996 997 1037 1038 1108 1109 1146 1146 1207 1216 1268 1280 1288 1289 1374 1375 1486 1486 1508 1512 1583 1586 1636 1636 1646 1647 3178 3178 3187 3187 3195 3195 3201 3201 3708 3713 3784 3785", "B3LYP-D4_atoms_Å": "Ge 0.000 0.000 0.000; O 0.082 -1.731 -0.685; C -0.410 -1.749 -1.951; C -0.504 -2.897 -2.735; C -1.032 -2.798 -4.032; C -1.463 -1.565 -4.531; C -1.373 -0.407 -3.743; C -0.845 -0.503 -2.458; O -0.714 0.560 -1.614; H -0.165 -3.854 -2.332; H -1.105 -3.695 -4.651; H -1.874 -1.496 -5.542; H -1.706 0.564 -4.119; O 1.760 0.539 -0.289; C 2.476 0.405 0.857; C 3.824 0.737 0.977; C 4.465 0.558 2.213; C 3.761 0.056 3.313; C 2.402 -0.276 3.196; C 1.767 -0.103 1.969; O 0.454 -0.397 1.751; H 4.362 1.128 0.111; H 5.522 0.814 2.312; H 4.266 -0.080 4.272; H 1.838 -0.669 4.045; O -1.933 -0.416 0.665; O -0.441 1.943 0.598; H -2.635 -0.032 0.110; H -2.124 -0.140 1.580; H -0.513 2.058 1.563; H -1.251 2.324 0.213", "forms_compared_with_outer_waters": {"about": "Each is from its own search, and as DFT left it. Their free energies are by ωB97M-V and the learned potential's vibrations, and are unsure by about 10 kJ/mol. ", "forms": [{"form": "[Ge(C₆H₄O₂)₂(H₂O)₂]", "spin": "singlet", "shape": "octahedral", "donors": {"phenolic O of C₆H₄O₂": 4, "H₂O": 2}, "free_energy_kJ_per_mol": 0}, {"form": "[Ge(C₆H₄O₂)(C₆H₅O₂)(OH)(H₂O)₂]", "spin": "singlet", "shape": "octahedral", "donors": {"phenolic O of C₆H₄O₂": 2, "phenolic O of C₆H₅O₂": 1, "H₂O": 2, "OH": 1}, "the_ligands'_movable_protons_are_on": {"phenolic O": 1}, "free_energy_kJ_per_mol": 43}]}, "its_clusters_with_outer_waters": [{"hydrogen_bonds_given_to_the_outer_waters": 4, "hydrogen_bonds_taken_from_them": 4, "ωB97M-V_charge_on_them_e": 0.2, "B3LYP-D4_bonds_to_the_centre_Å": {"phenolic O of C₆H₄O₂": [1.863, 1.871, 1.894, 1.896], "H₂O": [1.972, 1.985]}, "ωB97M-V_chemical_potential_less_that_with_no_outer_waters_kJ_per_mol": -48.1}], "the_first_cluster's_B3LYP-D4_atoms_Å": "Ge 0.000 0.000 0.000; O -0.087 -1.809 -0.555; C -0.634 -1.901 -1.792; C -0.872 -3.103 -2.454; C -1.439 -3.077 -3.739; C -1.760 -1.860 -4.348; C -1.524 -0.647 -3.683; C -0.963 -0.672 -2.408; O -0.698 0.445 -1.678; H -0.614 -4.046 -1.967; H -1.627 -4.018 -4.262; H -2.199 -1.847 -5.348; H -1.772 0.311 -4.145; O 1.797 0.268 -0.545; C 2.623 0.231 0.527; C 3.979 0.548 0.487; C 4.729 0.493 1.674; C 4.123 0.131 2.880; C 2.754 -0.184 2.924; C 2.009 -0.137 1.747; O 0.683 -0.411 1.683; H 4.439 0.833 -0.462; H 5.794 0.737 1.648; H 4.712 0.092 3.799; H 2.266 -0.467 3.859; O -1.811 -0.168 0.761; O -0.082 1.923 0.485; H -2.513 0.414 0.313; H -1.873 0.004 1.751; H -0.109 2.066 1.484; H -0.814 2.503 0.067; O -3.606 1.384 -0.304; H -3.895 1.076 -1.177; H -3.081 2.205 -0.474; O -0.620 2.905 -2.968; H 0.322 3.197 -2.926; H -0.604 1.995 -2.596; O -0.116 2.279 3.091; H -0.772 1.579 3.331; H 0.735 1.947 3.420; O -0.865 -2.204 3.903; H -0.885 -2.674 3.030; H -1.373 -2.767 4.506; O -1.847 3.431 -0.630; H -1.445 3.445 -1.538; H -1.764 4.342 -0.244; O -1.888 0.212 3.370; H -2.767 0.308 3.767; H -1.541 -0.678 3.664; O 2.129 3.596 0.074; H 2.939 3.168 0.393; H 1.438 2.903 0.150; O 2.089 3.493 -2.757; H 2.319 2.550 -2.931; H 2.176 3.588 -1.784; O -1.420 5.828 0.553; H -0.691 5.549 1.166; H -2.134 6.139 1.131; O -0.892 -3.477 1.467; H -1.791 -3.760 1.243; H -0.620 -2.887 0.722; O 0.640 4.914 2.108; H 1.255 4.552 1.432; H 0.288 4.118 2.551; O 2.511 0.754 -3.109; H 1.778 0.418 -3.647; H 2.262 0.528 -2.179"}, {"species": "[Ge(C₆H₄O₂)₂(OH)(H₂O)]⁻", "spin": "singlet", "coordination_number": 6, "shape": "octahedral", "opposite_each_other": ["H₂O and phenolic O of C₆H₄O₂", "OH and phenolic O of C₆H₄O₂", "phenolic O of C₆H₄O₂ and phenolic O of C₆H₄O₂"], "bonds_to_the_centre": [{"donor": "phenolic O of C₆H₄O₂", "B3LYP-D4_lengths_Å": [1.89, 1.891, 1.892, 1.91], "ωB97M-V_bond_orders": [0.55, 0.55, 0.56, 0.54]}, {"donor": "OH", "B3LYP-D4_lengths_Å": [1.836], "ωB97M-V_bond_orders": [0.66]}, {"donor": "H₂O", "B3LYP-D4_lengths_Å": [2.175], "ωB97M-V_bond_orders": [0.28]}], "ωB97M-V_charges_e": {"Ge": 1.67, "C₆H₄O₂, on average": -1.17, "OH": -0.52, "H₂O": 0.19}, "most_positive_proton": {"on": "O", "ωB97M-V_charge_e": 0.437, "B3LYP-D4_bond_length_Å": 0.972}, "ωB97M-V_levels_eV": {"highest filled": -7.733, "lowest empty": 0.783}, "ωB97M-V_dipole_D": 5.51, "ωB97M-V_SMD_solvation_energy_kJ_per_mol": -259.3, "B3LYP-D4_zero_point_energy_kJ_per_mol": 560.2, "symmetry_number": 0.5, "searched": {"relaxations by the learned potential": 264, "constitutions ranked by DFT": 16, "forms that DFT began to relax": 9}, "other_forms": [{"form": "[Ge(C₆H₄O₂)₂(OH)]⁻", "spin": "singlet", "shape": "trigonal bipyramidal", "donors": {"phenolic O of C₆H₄O₂": 4, "OH": 1}, "free_energy_above_it_with_no_outer_waters_kJ_per_mol": {"ωB97M-V": -20.2, "PBE0-D3(BJ)": -25.6, "r²SCAN-D4": -16.5, "LC-ωPBE-D3(BJ)": -27.2}}, {"form": "[Ge(C₆H₄O₂)(C₆H₅O₂)(OH)₂]⁻", "spin": "singlet", "shape": "trigonal bipyramidal", "donors": {"phenolic O of C₆H₄O₂": 2, "phenolic O of C₆H₅O₂": 1, "OH": 2}, "the_ligands'_movable_protons_are_on": {"phenolic O": 1}, "free_energy_above_it_with_no_outer_waters_kJ_per_mol": {"ωB97M-V": 10.5, "PBE0-D3(BJ)": 6.0, "r²SCAN-D4": 13.6, "LC-ωPBE-D3(BJ)": 7.1}}], "B3LYP-D4_harmonic_wavenumbers_cm⁻¹": "23 42 88 101 116 132 180 189 203 219 228 242 259 265 281 294 306 338 350 351 465 466 490 546 562 571 576 580 582 600 630 647 653 658 661 756 756 757 758 812 821 870 870 872 877 917 946 946 988 989 1038 1039 1107 1108 1144 1145 1218 1229 1273 1286 1289 1291 1373 1378 1482 1483 1512 1517 1555 1629 1632 1640 1641 3172 3172 3180 3181 3188 3188 3195 3196 3732 3799 3812", "B3LYP-D4_atoms_Å": "Ge 0.000 0.000 0.000; O 0.652 -1.601 -0.812; C 1.923 -1.858 -0.439; C 2.660 -2.962 -0.868; C 3.980 -3.129 -0.416; C 4.554 -2.198 0.454; C 3.817 -1.083 0.888; C 2.506 -0.915 0.443; O 1.713 0.121 0.795; H 2.201 -3.683 -1.549; H 4.557 -3.995 -0.751; H 5.581 -2.333 0.803; H 4.253 -0.347 1.568; O -0.822 -0.856 1.471; C -2.097 -1.192 1.165; C -2.961 -1.845 2.043; C -4.269 -2.151 1.630; C -4.703 -1.805 0.347; C -3.837 -1.147 -0.542; C -2.539 -0.840 -0.137; O -1.636 -0.207 -0.924; H -2.609 -2.110 3.043; H -4.945 -2.662 2.320; H -5.721 -2.045 0.029; H -4.164 -0.871 -1.548; O -0.376 1.744 0.434; O 0.775 0.855 -1.844; H 0.389 2.148 0.870; H 0.311 1.670 -2.098; H 0.706 0.253 -2.605", "forms_compared_with_outer_waters": {"about": "Each is from its own search, and as DFT left it. Their free energies are by ωB97M-V and the learned potential's vibrations, and are unsure by about 10 kJ/mol. ", "forms": [{"form": "[Ge(C₆H₄O₂)₂(OH)(H₂O)]⁻", "spin": "singlet", "shape": "octahedral", "donors": {"phenolic O of C₆H₄O₂": 4, "OH": 1, "H₂O": 1}, "free_energy_kJ_per_mol": 0}, {"form": "[Ge(C₆H₄O₂)₂(OH)]⁻", "spin": "singlet", "shape": "trigonal bipyramidal", "donors": {"phenolic O of C₆H₄O₂": 4, "OH": 1}, "free_energy_kJ_per_mol": 5}]}, "its_clusters_with_outer_waters": [{"hydrogen_bonds_given_to_the_outer_waters": 3, "hydrogen_bonds_taken_from_them": 6, "ωB97M-V_charge_on_them_e": -0.17, "B3LYP-D4_bonds_to_the_centre_Å": {"phenolic O of C₆H₄O₂": [1.897, 1.898, 1.92, 1.924], "OH": [1.851], "H₂O": [2.012]}, "ωB97M-V_chemical_potential_less_that_with_no_outer_waters_kJ_per_mol": -31.5}], "the_first_cluster's_B3LYP-D4_atoms_Å": "Ge 0.000 0.000 0.000; O 0.495 -1.814 -0.410; C 1.768 -2.076 -0.047; C 2.411 -3.295 -0.261; C 3.742 -3.452 0.158; C 4.419 -2.397 0.777; C 3.775 -1.167 0.990; C 2.453 -1.010 0.580; O 1.740 0.133 0.743; H 1.871 -4.110 -0.748; H 4.248 -4.406 -0.007; H 5.456 -2.524 1.099; H 4.293 -0.334 1.471; O -0.803 -0.526 1.662; C -2.099 -0.869 1.479; C -2.944 -1.299 2.503; C -4.279 -1.622 2.208; C -4.760 -1.515 0.901; C -3.915 -1.081 -0.133; C -2.590 -0.758 0.155; O -1.705 -0.322 -0.770; H -2.555 -1.381 3.520; H -4.939 -1.960 3.010; H -5.799 -1.767 0.676; H -4.278 -0.988 -1.159; O -0.352 1.806 0.204; O 0.696 0.412 -1.842; H 0.283 2.305 0.762; H 0.320 1.265 -2.200; H 0.536 -0.309 -2.534; O -2.834 1.255 -2.718; H -3.468 1.760 -2.159; H -2.426 0.621 -2.084; O 2.203 1.359 3.162; H 2.108 0.881 2.305; H 1.349 1.160 3.617; O -2.759 2.386 1.231; H -3.085 1.559 1.620; H -1.883 2.139 0.819; O -1.373 -3.728 -0.737; H -0.670 -3.051 -0.560; H -2.049 -3.559 -0.063; O -1.273 3.461 3.338; H -0.431 3.617 2.851; H -1.900 3.165 2.638; O -0.530 2.737 -2.378; H -1.392 2.323 -2.629; H -0.540 2.679 -1.395; O -4.454 2.652 -0.933; H -3.862 2.613 -0.142; H -4.537 3.595 -1.139; O -2.153 -2.481 -3.056; H -1.938 -2.980 -2.228; H -2.602 -1.684 -2.735; O 1.100 3.487 1.916; H 1.703 4.192 1.637; H 1.647 2.827 2.418; O -0.382 0.845 4.023; H -0.756 1.739 3.865; H -0.556 0.352 3.187; O -2.160 5.735 4.610; H -1.845 4.936 4.121; H -2.289 6.407 3.925; O 0.306 -1.457 -3.633; H -0.597 -1.843 -3.478; H 0.281 -1.097 -4.532"}], "run_times": ["a search by a learned potential (OrbMol-v2, with a cheap continuum), with single points and forces by B3LYP-D4 in C-PCM water in PySCF, 2 runs (36 to 37 atoms): 1,048 to 1,227 s each on 16 vCPUs (AMD EPYC, Intel Xeon).", "relaxation of the likeliest forms by B3LYP-D4 in C-PCM water, in PySCF, 2 runs (33 to 34 atoms): 1,013 to 1,696 s each on 16 vCPUs (AMD EPYC).", "a search by a learned potential (OrbMol-v2, with a cheap continuum), with single points by B3LYP-D4 in C-PCM water in PySCF (3 atoms): 18 s on 8 vCPUs (AMD EPYC).", "relaxation of the likeliest forms by B3LYP-D4 in C-PCM water, in PySCF (3 atoms): 17 s on 4 vCPUs (AMD EPYC).", "vibrations by B3LYP-D4 in C-PCM water, in PySCF (3 atoms): 5 s on 4 vCPUs (AMD EPYC).", "def2-TZVPD single points in PySCF, in four functionals in SMD water, and in ωB97M-V also in C-PCM and a vacuum (3 atoms): 11 s on 4 vCPUs (AMD EPYC).", "def2-TZVPD single points in PySCF, in four functionals in SMD water, and in ωB97M-V also in C-PCM and a vacuum, 6 runs (27 to 31 atoms): 843 to 1,415 s each on 8 vCPUs (AMD EPYC, Intel Xeon).", "def2-TZVPD single points in PySCF, in four functionals in SMD water, and in ωB97M-V also in C-PCM and a vacuum, 2 runs (33 to 34 atoms): 728 to 1,012 s each on 16 vCPUs (AMD EPYC).", "vibrations by B3LYP-D4 in C-PCM water, in PySCF, 3 runs (31 to 34 atoms): 981 to 1,293 s each on 32 vCPUs (AMD EPYC, Intel Xeon).", "a search of outer waters by a learned potential (OrbMol-v2, with a cheap continuum), 4 runs (63 to 70 atoms): 1,616 to 2,223 s each on 32 vCPUs (AMD EPYC).", "relaxation with outer waters by B3LYP-D4 in C-PCM water, in PySCF, 4 runs (63 to 70 atoms): 1,092 to 1,895 s each on 32 vCPUs (AMD EPYC, Intel Xeon).", "def2-TZVPD single points in PySCF, in three functionals in SMD water, 4 runs (63 to 70 atoms): 663 to 1,222 s each on 60 vCPUs (AMD EPYC, Intel Xeon).", "vibrations with outer waters by B3LYP-D4 in C-PCM water, in PySCF, 9 runs (66 to 67 atoms): 2,533 to 7,671 s each on 32 vCPUs (AMD EPYC, Intel Xeon).", "vibrations by B3LYP-D4 in C-PCM water, in PySCF, 3 runs (27 to 30 atoms): 745 to 1,714 s each on 16 vCPUs (AMD EPYC)."]}